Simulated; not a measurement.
{"formula": "Gd4GeO8", "space_group": "Pnma", "property": "electric field gradients and quadrupole couplings", "method": {"name": "r²SCAN", "program": "dft", "known_error": "In our tests on 74 crystals, none a known magnet or with a U, 83 quadrupole couplings lay typically 10% from the measured ones, but small ones can be far off, and in four salts with nearly degenerate d orbitals Fe's Mössbauer splittings were mostly 1.6 to 3 times too large."}, "notes": ["The gradients are for atoms at rest. Vzz is the tensor's principal value of largest size. A coupling is the size of eQVzz/h, for the isotope's tabulated quadrupole moment Q (Stone, IAEA, INDC(NDS)-0833, 2021). A site's number counts its element's sites in the structure's order.", "Spin–orbit coupling is left out, which can move the gradients at and beside Gd. In our tests it moved some heavy elements' by next to nothing, and Bi's in Bi₂Se₃ by over half.", "The gradient at Gd1, Gd2 and Gd3 is less sure than the known error says: in our tests on three metals, Gd's was 0.4 to 1.6 times the measured one.", "The gradients are those of the magnetic state, whose order, uneven filling of the orbitals or slight distortion can give a site a gradient or an asymmetry that the structure's symmetry forbids. Where it makes a site's atoms differ, the largest is given. An NQR line leaves out the hyperfine field of that order, which would split it.", "The remaining notes are on the crystal's structure and ground state.", "The gap in r²SCAN is typically 20 to 30% too narrow, by our tests.", "r²SCAN can choose the wrong magnetic order, or give one to a crystal that really has none."], "caution": "The crystal's structure or ground state is in some doubt; see the notes after the results.", "structure": {"cell": {"a": 18.364, "b": 7.23, "c": 5.525}, "sites": [["Gd", "4c", 0.0191, 0.25, 0.0235], ["Gd", "4c", 0.216, 0.25, 0.0287], ["Gd", "8d", 0.0986, 0.0059, 0.5285], ["Ge", "4c", 0.3191, 0.25, 0.4909], ["O", "4c", 0.1206, 0.25, 0.274], ["O", "4c", 0.122, 0.25, 0.774], ["O", "4c", 0.3358, 0.25, 0.807], ["O", "4c", 0.3993, 0.25, 0.3126], ["O", "8d", 0.0086, 0.5241, 0.259], ["O", "8d", 0.2277, 0.5578, 0.8722]], "relaxed_in": "r²SCAN", "starting_structure": "a guess, made by putting other elements into another crystal's structure, and relaxing or resizing it with learned potentials"}, "values": {"sites": {"Gd1": {"Vzz_1e21_V_per_m2": 4.36, "asymmetry": 0.07, "isotope": "155Gd", "quadrupole_coupling_size_MHz": 134, "highest_NQR_line_MHz": 67.0}, "Gd2": {"Vzz_1e21_V_per_m2": -5.26, "asymmetry": 0.34, "isotope": "155Gd", "quadrupole_coupling_size_MHz": 162, "highest_NQR_line_MHz": 82.3}, "Gd3": {"Vzz_1e21_V_per_m2": 13.8, "asymmetry": 0.41, "isotope": "155Gd", "quadrupole_coupling_size_MHz": 424, "highest_NQR_line_MHz": 218}, "Ge": {"Vzz_1e21_V_per_m2": 3.19, "asymmetry": 0.2, "isotope": "73Ge", "quadrupole_coupling_size_MHz": 15.1, "highest_NQR_line_MHz": 2.51}, "O1": {"Vzz_1e21_V_per_m2": -1.59, "asymmetry": 0.33, "Vzz_axis": "at 81° to its shortest bond (to Gd)", "isotope": "17O", "quadrupole_coupling_size_MHz": 0.981, "highest_NQR_line_MHz": 0.288}, "O2": {"Vzz_1e21_V_per_m2": -0.43, "asymmetry": 0.08, "Vzz_axis": "at 73° to its shortest bond (to Gd)", "isotope": "17O", "quadrupole_coupling_size_MHz": 0.268, "highest_NQR_line_MHz": 0.08}, "O3": {"Vzz_1e21_V_per_m2": 9.71, "asymmetry": 0.02, "Vzz_axis": "towards a neighbouring Ge", "isotope": "17O", "quadrupole_coupling_size_MHz": 6.01, "highest_NQR_line_MHz": 1.8}, "O4": {"Vzz_1e21_V_per_m2": 7.96, "asymmetry": 0.12, "Vzz_axis": "towards a neighbouring Ge", "isotope": "17O", "quadrupole_coupling_size_MHz": 4.92, "highest_NQR_line_MHz": 1.47}, "O5": {"Vzz_1e21_V_per_m2": -1.08, "asymmetry": 0.44, "Vzz_axis": "at 24° to its shortest bond (to Gd)", "isotope": "17O", "quadrupole_coupling_size_MHz": 0.667, "highest_NQR_line_MHz": 0.193}, "O6": {"Vzz_1e21_V_per_m2": 7.95, "asymmetry": 0.24, "Vzz_axis": "towards a neighbouring Ge", "isotope": "17O", "quadrupole_coupling_size_MHz": 4.92, "highest_NQR_line_MHz": 1.46}}}, "ground_state": {"method": "r²SCAN", "program": "dft", "energy_above_hull_meV_per_atom": 0, "magnetic_order": "antiferromagnetic", "kind_of_order_is_decided_in_this_method": false}, "notes_on_the_results": {"notes": ["By Löwdin's projections, O3's p orbital along the axis of Vzz holds 1.53 electrons, and the two across it 1.76 each on average; O4's p orbital along the axis of Vzz holds 1.56 electrons, and the two across it 1.74 each on average; O6's p orbital along the axis of Vzz holds 1.55 electrons, and the two across it 1.74 each on average. These counts move charge from anions to cations, so they compare only between sites with like neighbours, and to about 0.03 electron. In our tests such counts followed large changes of a gradient, but not always those of about 10%.", "The remaining notes are on the crystal's structure and ground state.", "The magnetic order is undecided, since the lowest states are too close to rank with confidence."]}, "run_times": {"this_property": ["r²SCAN single point with electric field gradients (52 atoms, 48 k-points, spin-polarised): 10 min on 16 vCPUs (AMD EPYC).", "r²SCAN single point (52 atoms, 48 k-points, spin-polarised): 10 min on 16 vCPUs (AMD EPYC).", "Together these used 5.5 vCPU-hours."]}}